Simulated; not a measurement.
{"formula": "Y2NiCu4Ga3", "space_group": "P-4m2", "property": "relaxed structure and formation energy", "method": {"name": "r²SCAN", "program": "dft", "known_error": "On alloys and other crystals with few anions or none in our tests, it missed measured formation enthalpies by 0.05 eV per atom and volumes by 1.5% on average. Its competing phases and elements may have used any of our builds. Put on one zero, their energies agreed within 0.13 meV per atom in nine of ten, but about one magnetic run in fifty ended in another state."}, "notes": ["A learned potential took the relaxation's first steps, and DFT finished it. No distortion of lower symmetry was looked for, except any that an order of spins or orbitals brings, so the crystal may be unstable against one.", "The hull is built from a list of measured and predicted phases of these elements, in the same method. Most of those were relaxed by a learned potential and then loosely by DFT, which in a few left the potential's cell as it was.", "In our tests the cohesive energies of 22 transition metals missed by 0.4 eV per atom on average, and a compound carries its elements' errors in proportion.", "The states at the Fermi level are averaged over about 0.1 eV.", "A label such as Cu1 counts that element's sites, in the structure's order.", "The formation energy is relative to hcp Y (ferromagnetic in r²SCAN, unlike the real metal; the moments lower that metal by about 40 meV per Y atom), ferromagnetic fcc Ni, fcc Cu and α-Ga.", "Our list of phases has no other structure of this formula, so none was compared."], "structure": {"cell": {"a": 4.03, "c": 10.065}, "sites": [["Y", "2g", 0, 0.5, 0.2442], ["Ni", "1a", 0, 0, 0], ["Cu", "1c", 0.5, 0.5, 0.5], ["Cu", "1d", 0, 0, 0.5], ["Cu", "2g", 0, 0.5, 0.8691], ["Ga", "1b", 0.5, 0.5, 0], ["Ga", "2g", 0, 0.5, 0.6327]], "relaxed_in": "r²SCAN", "before_relaxation": {"source": "a calculated one from the Alexandria database", "space_group": "P-4m2", "cell": {"a": 3.941, "c": 10.787}, "sites": [["Y", "2g", 0, 0.5, 0.2411], ["Ni", "1a", 0, 0, 0], ["Cu", "1c", 0.5, 0.5, 0.5], ["Cu", "1d", 0, 0, 0.5], ["Cu", "2g", 0, 0.5, 0.8616], ["Ga", "1b", 0.5, 0.5, 0], ["Ga", "2g", 0, 0.5, 0.6372]]}}, "values": {"formation_energy_eV_per_atom": -0.384, "energy_above_hull_meV_per_atom": 92, "cohesive_energy_eV_per_atom": 4.08, "band_gap_eV": 0.0, "states_at_fermi_level_per_eV_per_atom": 0.6, "unenhanced_sommerfeld_coefficient_mJ_per_K2_per_mol_of_atoms": 1.42, "density_g_per_cm3": 7.11, "volume_Å3_per_atom": 16.35, "magnetic_order": "none", "dimensions_of_bonding": 3, "is_polar": false, "nearest_neighbours_Å": {"Cu–Ga": 2.38, "Ni–Cu": 2.41, "Y–Cu": 3.07}, "neighbours": {"Y": "8 Cu (4 at 3.07 and 4 at 3.27 Å), 6 Ga (4 at 3.11 and 2 at 3.18 Å) and 2 Ni at 3.18 Å", "Ni": "4 Cu at 2.41 Å, 4 Ga at 2.85 Å and 4 Y at 3.18 Å [distorted cuboctahedron]", "Cu1 and Cu2": "4 Ga at 2.42 Å, 4 Cu at 2.85 Å and 4 Y at 3.27 Å [distorted cuboctahedron]", "Cu3": "3 Ga (1 at 2.38 and 2 at 2.41 Å), 2 Ni at 2.41 Å and 4 Y at 3.07 Å", "Ga1": "4 Cu at 2.41 Å, 4 Ni at 2.85 Å and 4 Y at 3.18 Å [distorted cuboctahedron]", "Ga2": "5 Cu (1 at 2.38 and 4 at 2.42 Å) and 4 Y at 3.11 Å"}, "shortest_distances_of_other_pairs_Å": {"Ga–Ga": 3.91}, "lowest_mixture_of_other_formulas": [{"formula": "YCu4Ga", "space_group": "Cmmm", "share_of_atoms": 0.6, "formation_energy_eV_per_atom": -0.321, "structure_is_by_analogy": true}, {"formula": "YNiGa2", "space_group": "Cmmm", "share_of_atoms": 0.4, "formation_energy_eV_per_atom": -0.708, "structure_is_by_analogy": true}], "energy_above_that_mixture_meV_per_atom": 92}, "notes_on_the_results": {"notes": ["The YNiGa₂ in the mixture lies 14 meV per atom below a measured form, which is in space group Cmcm (COD 1523101).", "No lower state came from starting with parallel or opposed spins."]}, "run_times": {"relaxation_and_ground_state": ["The learned potential PET-OMat, first guess at the structure, which DFT may not use (10 atoms): 10 s on 4 vCPUs (Intel Xeon).", "r²SCAN single point, 10 runs: from 12 s (10 atoms, 196 k-points, light settings) to 79 s (20 atoms, 98 k-points, spin-polarised, light settings) on 4 vCPUs (Intel Xeon), summing to 5.1 min.", "r²SCAN single point (20 atoms, 128 k-points, spin-polarised, light settings): 39 s on 16 vCPUs (Intel Xeon).", "r²SCAN relaxation, 2 runs (10 atoms): 21 s (256 k-points, 7 steps) and 22 s (576 k-points, 5 steps) on 16 vCPUs (Intel Xeon).", "r²SCAN single point with band energies (10 atoms, 256 k-points, bands at 148 k-points): 9 s on 16 vCPUs (AMD EPYC).", "Together these used 45 vCPU-minutes."]}}